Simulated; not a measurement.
{"series": "Capture at the levels of Ca_Ga–Li_Ga in β-Ga₂O₃", "what_changes": "the charge", "about": "These values are gathered from the members' own records, and the series may have further members that aren't given here. A pair of members is compared in the methods that have both. The methods disagree on it if two put it in opposite orders, each by more than any stated margin, and it's otherwise too close to tell if one is within that margin. Signs are counted likewise. A percentage is null where the mean size is within the margin. Agreement between methods doesn't show that they're right.", "quantities": [{"quantity": "the level above the valence band, in eV", "methods_and_checks": ["DFT, in supercells of 120 to 224 sites, with the screened hybrid HSE06, r²SCAN with 1/ε∞ of exact exchange (DD-r²SCAN), the middle-range hybrid HISS and plain r²SCAN. Each has its own band edges and its own curves, along the line between the two charges' minima. A small v is a vacancy. HSE06's levels passed their lab check, missing 55 measured ones, mostly in Si, Ge and GaN, by 0.13 eV on average (10% of the gap), while HISS's and r²SCAN's failed it. HSE06's differences within a host missed by 0.14 eV, nearly their own mean size, its only three in oxides were about 0.4 eV too shallow, and no gate oxide or silicon nitride was checked."], "members": [{"member": "(+1/0)", "note": "It lies on site 1 of Ga's 2 kinds (4 O at a mean 1.84 Å in the crystal) and site 2 of Ga's 2 kinds (6 O at a mean 2.00 Å in the crystal). Its own record has further notes. In Ca_Ga–Li_Ga(+1), Li has left its site. In Ca_Ga–Li_Ga(0), Li has left its site.", "HSE06": 0.8, "DD-r²SCAN": 1.58, "HISS": 1.4, "r²SCAN": 0.11}, {"member": "(0/-1)", "note": "It lies on site 1 of Ga's 2 kinds (4 O at a mean 1.84 Å in the crystal) and site 2 of Ga's 2 kinds (6 O at a mean 2.00 Å in the crystal). Its own record has further notes. In Ca_Ga–Li_Ga(0), Li has left its site.", "HSE06": 1.65, "DD-r²SCAN": 2.34, "HISS": 2.25, "r²SCAN": 0.73}, {"member": "(-1/-2)", "note": "It lies on site 1 of Ga's 2 kinds (4 O at a mean 1.84 Å in the crystal) and site 2 of Ga's 2 kinds (6 O at a mean 2.00 Å in the crystal). Its own record has further notes.", "HSE06": 2.19, "DD-r²SCAN": 2.56, "HISS": 2.65, "r²SCAN": 1.13}], "agreement": {"margin": 0.03, "all methods": {"on_each_member's_sign": {"agree": 3, "disagree": 0}, "on_each_pair's_order": {"agree": 3, "disagree": 0}}, "DD-r²SCAN against HSE06": {"on_each_member's_sign": {"agree": 3, "disagree": 0}, "on_each_pair's_order": {"agree": 3, "disagree": 0}, "mean_difference": 0.613, "mean_absolute_difference_as_percent_of_the_mean_size": 39.7, "mean_absolute_difference_in_changes_between_members_as_percent_of_their_mean_size": 29.5}, "HISS against HSE06": {"on_each_member's_sign": {"agree": 3, "disagree": 0}, "on_each_pair's_order": {"agree": 3, "disagree": 0}, "mean_difference": 0.553, "mean_absolute_difference_as_percent_of_the_mean_size": 35.8, "mean_absolute_difference_in_changes_between_members_as_percent_of_their_mean_size": 10.1}, "r²SCAN against HSE06": {"on_each_member's_sign": {"agree": 3, "disagree": 0}, "on_each_pair's_order": {"agree": 3, "disagree": 0}, "mean_difference": -0.89, "mean_absolute_difference_as_percent_of_the_mean_size": 57.5, "mean_absolute_difference_in_changes_between_members_as_percent_of_their_mean_size": 26.6}}}, {"quantity": "the mean of the two charges' relaxation energies, in eV", "methods_and_checks": ["DFT, in supercells of 120 to 224 sites, with the screened hybrid HSE06, r²SCAN with 1/ε∞ of exact exchange (DD-r²SCAN), the middle-range hybrid HISS and plain r²SCAN. Each has its own band edges and its own curves, along the line between the two charges' minima. A small v is a vacancy. These missed their lab check: 20 in HSE06, mostly in GaN, were too large by 0.17 eV on average (53% of their mean), as an offset and not a factor, though changes within a host were good to 28%."], "members": [{"member": "(+1/0)", "note": "It lies on site 1 of Ga's 2 kinds (4 O at a mean 1.84 Å in the crystal) and site 2 of Ga's 2 kinds (6 O at a mean 2.00 Å in the crystal). Its own record has further notes. In Ca_Ga–Li_Ga(+1), Li has left its site. In Ca_Ga–Li_Ga(0), Li has left its site. r²SCAN's rests on an extended curve.", "HSE06": 1.18, "DD-r²SCAN": 1.38, "HISS": 1.45, "r²SCAN": 0.77}, {"member": "(0/-1)", "note": "It lies on site 1 of Ga's 2 kinds (4 O at a mean 1.84 Å in the crystal) and site 2 of Ga's 2 kinds (6 O at a mean 2.00 Å in the crystal). Its own record has further notes. In Ca_Ga–Li_Ga(0), Li has left its site. r²SCAN's rests on an extended curve.", "HSE06": 1.67, "DD-r²SCAN": 1.81, "HISS": 1.92}, {"member": "(-1/-2)", "note": "It lies on site 1 of Ga's 2 kinds (4 O at a mean 1.84 Å in the crystal) and site 2 of Ga's 2 kinds (6 O at a mean 2.00 Å in the crystal). Its own record has further notes. HSE06's, DD-r²SCAN's, HISS's and r²SCAN's rest on an extended curve.", "HSE06": 3.59, "DD-r²SCAN": 4.07, "HISS": 4.44, "r²SCAN": 2.71}]}, {"quantity": "the classical barrier to capturing an electron, in eV, where the level is in the gap and the curves give one under 2.5", "methods_and_checks": ["DFT, in supercells of 120 to 224 sites, with the screened hybrid HSE06, r²SCAN with 1/ε∞ of exact exchange (DD-r²SCAN), the middle-range hybrid HISS and plain r²SCAN. Each has its own band edges and its own curves, along the line between the two charges' minima. A small v is a vacancy. These missed their lab check: half of 16 in HSE06 were 0.12 to 2.3 eV where the measured activation energy is under 0.09, so a high one doesn't show that the real capture is slow."], "members": [{"member": "(+1/0)", "note": "It lies on site 1 of Ga's 2 kinds (4 O at a mean 1.84 Å in the crystal) and site 2 of Ga's 2 kinds (6 O at a mean 2.00 Å in the crystal). Its own record has further notes. In Ca_Ga–Li_Ga(+1), Li has left its site. In Ca_Ga–Li_Ga(0), Li has left its site. HSE06's, DD-r²SCAN's, HISS's and r²SCAN's rest on an extended curve."}, {"member": "(0/-1)", "note": "It lies on site 1 of Ga's 2 kinds (4 O at a mean 1.84 Å in the crystal) and site 2 of Ga's 2 kinds (6 O at a mean 2.00 Å in the crystal). Its own record has further notes. In Ca_Ga–Li_Ga(0), Li has left its site.", "HSE06": 0.09, "r²SCAN": 0.07}, {"member": "(-1/-2)", "note": "It lies on site 1 of Ga's 2 kinds (4 O at a mean 1.84 Å in the crystal) and site 2 of Ga's 2 kinds (6 O at a mean 2.00 Å in the crystal). Its own record has further notes."}]}, {"quantity": "the classical barrier to capturing a hole, in eV, where the level is in the gap and the curves give one under 2.5", "methods_and_checks": ["DFT, in supercells of 120 to 224 sites, with the screened hybrid HSE06, r²SCAN with 1/ε∞ of exact exchange (DD-r²SCAN), the middle-range hybrid HISS and plain r²SCAN. Each has its own band edges and its own curves, along the line between the two charges' minima. A small v is a vacancy. These missed their lab check: half of 16 in HSE06 were 0.12 to 2.3 eV where the measured activation energy is under 0.09, so a high one doesn't show that the real capture is slow."], "members": [{"member": "(+1/0)", "note": "It lies on site 1 of Ga's 2 kinds (4 O at a mean 1.84 Å in the crystal) and site 2 of Ga's 2 kinds (6 O at a mean 2.00 Å in the crystal). Its own record has further notes. In Ca_Ga–Li_Ga(+1), Li has left its site. In Ca_Ga–Li_Ga(0), Li has left its site. DD-r²SCAN's and r²SCAN's rest on an extended curve.", "HSE06": 0.02, "DD-r²SCAN": 0.03, "HISS": 0.0}, {"member": "(0/-1)", "note": "It lies on site 1 of Ga's 2 kinds (4 O at a mean 1.84 Å in the crystal) and site 2 of Ga's 2 kinds (6 O at a mean 2.00 Å in the crystal). Its own record has further notes. In Ca_Ga–Li_Ga(0), Li has left its site. HSE06's, DD-r²SCAN's, HISS's and r²SCAN's rest on an extended curve.", "HSE06": 0.0, "DD-r²SCAN": 0.05, "HISS": 0.02, "r²SCAN": 0.03}, {"member": "(-1/-2)", "note": "It lies on site 1 of Ga's 2 kinds (4 O at a mean 1.84 Å in the crystal) and site 2 of Ga's 2 kinds (6 O at a mean 2.00 Å in the crystal). Its own record has further notes.", "r²SCAN": 0.09}]}]}